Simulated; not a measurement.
{"formula": "Li3VSe4", "space_group": "P-43m", "property": "spin–orbit splittings at the band edges", "method": {"name": "r²SCAN with spin–orbit coupling", "program": "our DFT code", "known_error": "In our tests on 11 semiconductors with no atom heavier than tellurium, r²SCAN's split-off energies were typically 5% under the measured ones (in Carrier and Wei, arXiv:cond-mat/0403409), while its gaps are usually too narrow, and its spin splittings have had only one test against measurement (Sakano et al., arXiv:1205.3005)."}, "notes": ["The bands, and so the gap, were made self-consistent with spin–orbit coupling, with no atom moved.", "The remaining notes are on the crystal's structure and ground state.", "The gap in r²SCAN+rVV10 is typically 20 to 30% too narrow, by our tests."], "structure": {"cell": {"a": 6.086}, "sites": [["Li", "3c", 0, 0.5, 0.5], ["V", "1b", 0.5, 0.5, 0.5], ["Se", "4e", 0.2835, 0.2835, 0.2835]], "relaxed_in": "r²SCAN+rVV10", "starting_structure": "a calculated one, made by putting other elements into a structure from the Materials Project or the Crystallography Open Database and relaxing it with the learned potential PET-OMat"}, "values": {"r²SCAN_gap_without_the_coupling_eV": 1.7, "r²SCAN_gap_with_the_coupling_eV": 1.69, "valence_top_at": "M", "conduction_bottom_at": "Γ", "valence_spin_splitting_meV": 0, "valence_spin_splitting_coefficient_α_eV_Å": 0.07, "conduction_spin_splitting_meV": 0}, "ground_state": {"method": "r²SCAN+rVV10", "program": "our DFT code", "energy_above_hull_meV_per_atom": 59, "magnetic_order": "none"}, "repeats": [{"of": "a study of the band edges with spin–orbit coupling", "report": ["VASP calculated the crystal again in r²SCAN with spin–orbit coupling, self-consistently and with no atom moved. VASP's levels were taken at the k-points of our DFT code's edges. The bands without the coupling are our DFT code's, and so is the finding of which levels have opposed spins.", "Band gap with the coupling: 1.69 eV, indirect, from M to Γ.", "Without the coupling, neither edge is a threefold level that lies clear of the other bands, so no split-off energy is given.", "Spins at the valence edge: the band's two branches lie within 1 meV of each other. Near M they part by 2αk, with a linear coefficient α of 0.07 eV Å across [0 0 1] and next to nothing along it.", "Spins at the conduction edge: the band's two branches lie within 1 meV of each other. At Γ the level is fourfold, or nearly, so no one linear coefficient describes it."]}], "notes_on_the_results": {"notes": ["Without the coupling, neither edge is a threefold level that lies clear of the other bands, so no split-off energy is given.", "Spins at the valence edge: the band's two branches lie within 1 meV of each other. Near M they part by 2αk, with a linear coefficient α of 0.07 eV Å across [0 0 1] and next to nothing along it. The spins turn the opposite way to k as k goes round the point, in Dresselhaus's pattern. Their component along any one axis makes up at most 50% of their squared length, with each direction of k weighted by its splitting squared. The points that are equivalent to it, or nearly, have other axes, and over them all the share is 33%. Rashba's pattern makes up 0% of the spins' squared length, with the same weights.", "Spins at the conduction edge: the band's two branches lie within 1 meV of each other. At Γ the level is fourfold, or nearly, so no one linear coefficient describes it."]}, "run_times": {"this_property": ["Our DFT code, r²SCAN single point, 2 runs (8 atoms): 8 s (54 k-points) and 12 s (256 k-points) on 4 vCPUs (Intel Xeon).", "Our DFT code, r²SCAN single point with band energies, 2 runs (8 atoms, 54 k-points): 8 s (bands at 6 k-points) and 12 s (bands at 19 k-points) on 4 vCPUs (Intel Xeon).", "Our DFT code, r²SCAN+SOC single point with band energies (8 atoms, 54 k-points, with a search for the band edges over many further k-points): 13 s on 16 vCPUs (Intel Xeon).", "Together these used 6.1 vCPU-minutes."]}}